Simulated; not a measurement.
{"formula": "Ti2Ru3Sn", "space_group": "P4/mmm", "property": "electric field gradients and quadrupole couplings", "method": {"name": "r²SCAN", "program": "dft", "known_error": "In our tests on 74 crystals, 83 quadrupole couplings of various elements lay typically 10% from the measured ones, and within 25% four times in five, though small ones can be far off."}, "notes": ["The gradients are for atoms at rest. Vzz is the tensor's principal value of largest size. A coupling is the size of eQVzz/h, for the isotope's tabulated quadrupole moment Q (Stone, IAEA, INDC(NDS)-0833, 2021). A site's number counts its element's sites in the structure's order.", "Spin–orbit coupling is left out, which can move the gradients at and beside Sn. In our tests it moved some heavy elements' by next to nothing, and Bi's in Bi₂Se₃ by over half."], "caution": "Some of these results are doubtful; see the notes after them.", "values": {"sites": {"Ti": {"Vzz_1e21_V_per_m2": 1.23, "asymmetry": 0.0, "Vzz_axis": "along c", "isotope": "49Ti", "quadrupole_coupling_size_MHz": 7.35, "highest_NQR_line_MHz": 1.57}, "Ru1": {"Vzz_1e21_V_per_m2": -1.59, "asymmetry": 0.0, "isotope": "101Ru", "quadrupole_coupling_size_MHz": 17.7, "highest_NQR_line_MHz": 5.32}, "Ru2": {"Vzz_1e21_V_per_m2": -3.12, "asymmetry": 0.0, "isotope": "101Ru", "quadrupole_coupling_size_MHz": 34.7, "highest_NQR_line_MHz": 10.4}, "Sn": {"Vzz_1e21_V_per_m2": -7.79, "asymmetry": 0.0}}}, "structure": {"cell": {"a": 3.117, "c": 9.293}, "sites": [["Ti", "2g", 0, 0, 0.1639], ["Ru", "1c", 0.5, 0.5, 0], ["Ru", "2h", 0.5, 0.5, 0.3227], ["Sn", "1b", 0, 0, 0.5]], "relaxed_in": "r²SCAN", "starting_structure": "a calculated one from the Alexandria database"}, "ground_state": {"method": "r²SCAN", "program": "dft", "energy_above_hull_meV_per_atom": 91, "magnetic_order": "none"}, "notes_on_the_results": {"notes": ["At Ru1, Ru2 and Sn, a coarser mesh of k-points may change the gradient by up to a quarter, or by 0.04 × 10²¹ V/m² where it is small."]}, "run_times": {"this_property": ["r²SCAN single point with electric field gradients (6 atoms, 4,332 k-points): 18 s on 16 vCPUs (Intel Xeon).", "r²SCAN single point with electric field gradients (6 atoms, 2,000 k-points): 28 s on 4 vCPUs (Intel Xeon).", "Together these used 6.7 vCPU-minutes."]}}